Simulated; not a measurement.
{"formula": "CaAgSn2", "space_group": "I4/mmm", "property": "orbital make-up of the electronic states", "method": {"name": "r²SCAN, with Löwdin's projections of the states", "program": "our DFT code", "known_error": "In our tests on 61 crystals, our DFT code and VASP agreed within 0.05 eV on a centre and 1 point on a share nine times in ten, but another choice of orbitals often changes a share by 10 to 60% of itself, and typically moves a centre by 0.1 eV, or by 0.3 for an early metal's d and 0.7 for a metal's p."}, "notes": ["Our DFT code projects the states on free atoms' orbitals, made orthogonal by Löwdin's method, and our own script averages over energy, so counts and shares are approximate.", "A shell's centre is the mean energy of the middle 80% of its filled states, over all its element's atoms, and its marks are the means around their 10% and 90% points. Its count includes its share of the bonds, so a formally empty shell has one too.", "Energies are from the Fermi level, and states are counted down to −12 eV, or −17 for Sn 5s and Sn 5p. A shell may have gaps between its marks, so its centre is a mean and needn't be a level. Weight in a distant band can pull a mark far out, and the centre too.", "Densities of states are of both spins, and are converged to about 5%, except beside narrow peaks and in dips. Those at the Fermi level are averaged over about 0.1 eV, so beside a steep edge they take in its tail.", "The rest of the states lies in shells that aren't named, such as most elements' outer s, or in no orbital, as between the atoms. Most metals' empty p shells aren't projected on, so their neighbours' counts and shares take in part of that weight.", "The empty d shell of Ca is projected on for the shares, and not for the counts.", "The d shell of Ca is wide enough to take in part of the neighbours' states, so its weight at the Fermi level can be too high.", "These states are calculated without spin–orbit coupling, which would split Sn 5p.", "The remaining notes are on the crystal's structure and ground state.", "r²SCAN puts grey tin, the reference for Sn, about 0.1 eV per atom too far below white tin, the metal (against the real difference in Mehl et al., arXiv:2010.07168). So a metal's formation energy can be about 0.1 eV too high for each Sn atom, as our fit to measured intermetallics also finds, with a wide scatter. That changes its energy above the hull only where elemental Sn is a competing phase."], "structure": {"cell": {"a": 4.789, "c": 16.856}, "sites": [["Ca", "4e", 0, 0, 0.1298], ["Ag", "4d", 0, 0.5, 0.25], ["Sn", "4c", 0, 0.5, 0], ["Sn", "4e", 0, 0, 0.3523]], "relaxed_in": "r²SCAN", "starting_structure": "a calculated one from the Alexandria database"}, "values": {"filled_shells": {"Ag 4d": {"electrons_per_atom": 9.8, "centre_eV": -5.18, "lower_mark_eV": -5.7, "upper_mark_eV": -4.5}, "Sn 5s": {"electrons_per_atom": 1.7, "centre_eV": -7.03, "lower_mark_eV": -9.4, "upper_mark_eV": -2.3}, "Sn 5p": {"electrons_per_atom": 3.0, "centre_eV": -2.6, "lower_mark_eV": -6.6, "upper_mark_eV": -0.6}}, "states_at_the_fermi_level_per_eV_per_atom": 0.25, "mean_states_per_eV_per_atom_in_ranges_from_the_fermi_level": {"−1.5 to 0 eV": 0.43, "−0.3 to 0 eV": 0.28, "0 to 0.3 eV": 0.3, "0 to 1.5 eV": 0.41}, "shares_at_the_fermi_level_percent": {"Sn 5p": 54, "Ca 3d": 21, "Sn 5s": 10, "Ag 4d": 3, "the rest": 11}, "states_at_the_fermi_level_per_eV_per_atom_of_its_element": {"Ca 3d": 0.22, "Ag 4d": 0.029, "Sn 5s": 0.05, "Sn 5p": 0.28}}, "ground_state": {"method": "r²SCAN", "program": "our DFT code", "energy_above_hull_meV_per_atom": 77, "magnetic_order": "none"}, "notes_on_the_results": {"notes": ["Within 1.5 eV of the Fermi level the density of states, per eV and atom and averaged over about 0.1 eV, is highest (0.54) at −1.00 eV. Within 1.5 eV of the Fermi level it is lowest (0.23) at −0.05 eV."]}, "run_times": {"this_property": ["Our DFT code, r²SCAN single point with density of states, 2 runs (8 atoms, 8×8×8 k-mesh, 14×14×14 k-mesh for the density of states): 21 to 28 s each on 16 vCPUs (AMD EPYC).", "Of these, the runs added for the analysis of the shells (methods run: r²SCAN) used 5.6 vCPU-minutes.", "Of these, the runs added for the analysis of the Fermi level (methods run: r²SCAN) used 7.5 vCPU-minutes.", "A calculation may also rest on runs that weren't added for it."]}}